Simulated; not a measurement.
{"material": "amorphous Hf₂Si₂O₅N₂", "defect": "Pt in place of Si", "method": "These results are calculated by density functional theory, in the hybrid HSE06 unless a key names another functional. The film is modelled by 6 periodic cells, with no surface, which were chosen from 12 for a low energy, a wide gap and few dangling bonds. First the learned potential PET-MAD-S 1.6 quenched them from the melt at about 70 K/ps, with springs to keep hot anions from pairing. r²SCAN then aged each by keeping whichever of over 100 local disturbances lowered it, and r²SCAN+rVV10 relaxed it to zero stress. Plain r²SCAN then relaxed its atoms once more. Each site is a random Si atom of a cell. The film only relaxes about the defect, and isn't melted or annealed with it, so an impurity that was there during growth may be bonded otherwise. Our plane-wave PAW DFT code relaxed each charge at fixed volume and spin, first in r²SCAN (500 eV) from distorted starts and from the neighbouring charges' structures, and then in HSE06 (450 eV) from the best of those, at Γ. Spin–orbit coupling and zero-point motion are left out. Charged cells have Kumagai and Oba's correction, and vertical levels that of Gake et al., both in our own code, with the film's dielectric constants from perturbation theory in r²SCAN, at Γ in one to three of its cells.", "known_error": "In our tests, mostly on vacancies, H and main-group guests in oxides and nitrides, a site's thermodynamic level in HSE06 moved by 0.05 eV in VASP at the same structures (root mean square), by 0.2 in a cell four times as large, and by 0.2 with 60% more starts, which moved a mean of six sites by 0.1. Most hardly moved, and a few by 1 eV or more. Those starts moved HSE06's vertical levels by 0.4 eV, and formation energies in both HSE06 and r²SCAN by 0.2, apart from two sites in Si₃N₄. Where we compared them, HSE06's gaps of such cells lay from about 1.5 eV under measured ones (SiO₂ and AlN) to about 1 over (Nb₂O₅), so whether a level near an edge is in a real film's gap isn't settled.", "check_against_measurements": "We found no measured level of an identified defect in an amorphous nitride. In HSE06, eleven vertical levels in amorphous oxides were 0.9 eV from measured absorption, photoemission and detrapping energies (root mean square), which misses our bar of 0.6, though an absorption also has the attraction that these leave out. The error in a change was 1.2 eV, against 2.1 for predicting none. HSE06's thermodynamic levels in two silicate glasses failed against redox potentials in melts: under 80% of pairs were in order, and changes were worse than predicting none. A melt compensates each charge and these cells don't, and the errors follow the defect's charge, by about 1 eV for each unit.", "definitions": "A level is the Fermi level at which two relaxed charges are equal in energy, whatever barrier lies between them. A vertical level keeps the atoms of its first charge, and has no attraction between electron and hole. Each method's edges are its own highest filled and lowest empty levels of the same cell with nothing added. They can be tail states, and they and the film's own traps can lie on the miscoordinated atoms that a fast quench leaves. U is the level at which a charge gains an electron less that at which it loses one. It is given only at sites where every carrier is on or beside the defect, and the spin on the Pt changes in both steps with no bond between anions made or broken, so its mean needn't be the difference of the mean levels. A carrier counts as spread if under about half of it lies in a sphere of 15 atoms' volume. So small a cell can't hold a shallow, hydrogen-like state. A state with no unpaired electron is spin-restricted. Each method has its own state of each charge, which is the lowest that it found, except that one with a spread carrier has to be 0.7 eV lower to count, and one with a carrier trapped elsewhere 0.5 eV. Charges that weren't tried can be lower, as the film itself can trap further carriers. A bond is any contact within 0.45 Å of the covalent radii's sum that no third atom bridges at over 80°. Formation energies have the Fermi level at the method's own valence edge, and exchange atoms with fcc Pt and Si. They leave out what the glass itself gained, where undoing the defect shows a gain. If the Pt held all the change, its formal valence would be the charge plus 4. An atom's spin or share is that in its Voronoi cell.", "charges_tried": ["+1", "0", "−1", "−2", "−3"], "charges_left_out_as_too_large_for_the_cell": ["−4"], "site": "3 of 6", "place_angstrom": [7.47, 1.9, 1.4], "bonds_of_the_Si_that_was_there_in_r2scan": "O at 1.64, O at 1.64, O at 1.66, N at 1.67 Å", "the_host_cells_atoms_by_number_of_bonds_in_r2scan": {"Hf": {"5": 3, "6": 10, "7": 6, "8": 1}, "N": {"3": 8, "4": 12}, "O": {"2": 19, "3": 29, "4": 2}, "Si": {"4": 20}}, "structure_before_relaxing_made_from_the_r2scan_host": {"lattice_angstrom": [[11.173, -0.176, -0.069], [-0.179, 10.905, -0.076], [-0.07, -0.076, 11.481]], "positions_angstrom": {"Hf1": [9.82, 8.28, 0.69], "Hf2": [6.39, 10.63, 3.7], "Hf3": [3.21, 0.43, 2.74], "Hf4": [1.34, 8.07, 3.59], "Hf5": [1.79, 8.19, 10.33], "Hf6": [5.56, 7.29, 6.98], "Hf7": [5.02, 3.92, 2.46], "Hf8": [0.6, 6.17, 7.95], "Hf9": [10.5, 5.46, 2.31], "Hf10": [8.42, 5.91, 7.16], "Hf11": [3.77, 10.14, 5.66], "Hf12": [1.84, 3.45, 2.27], "Hf13": [9.34, 8.34, 8.86], "Hf14": [0.58, 10.73, 4.97], "Hf15": [7.4, 6.37, 3.82], "Hf16": [4.96, 10.08, 8.61], "Hf17": [9.96, 3.58, 8.81], "Hf18": [3.8, 6.68, 1.12], "Hf19": [6.39, 7.44, 10.22], "Hf20": [0.14, 4.32, 5.33], "N21": [3.0, 10.17, 9.88], "N22": [1.26, 10.11, 2.89], "N23": [10.41, 0.23, 6.31], "N24": [4.33, 10.01, 3.67], "N25": [6.77, 5.69, 5.77], "N26": [5.77, 7.52, 0.62], "N27": [3.21, 7.57, 2.92], "N28": [-0.15, 3.75, 3.24], "N29": [8.05, 8.77, 10.76], "N30": [10.16, 4.67, 6.95], "N31": [0.41, 4.94, 9.56], "N32": [5.6, 9.84, 10.6], "N33": [5.9, 3.23, 7.0], "N34": [0.13, 6.4, 4.53], "N35": [2.65, 0.86, 4.87], "N36": [6.21, 8.26, 3.45], "N37": [6.58, 3.26, 1.05], "N38": [10.32, 7.41, 7.2], "N39": [2.17, 6.42, 11.23], "N40": [5.38, 3.5, 9.83], "O41": [4.33, 7.89, 5.35], "O42": [5.39, 3.59, 4.41], "O43": [4.85, 5.0, 0.46], "O44": [5.8, 5.7, 2.91], "O45": [6.05, 0.85, 8.27], "O46": [3.55, 0.02, 7.58], "O47": [10.53, 1.79, 8.65], "O48": [4.35, 5.33, 6.32], "O49": [3.27, 4.53, 8.61], "O50": [7.12, 5.39, 10.91], "O51": [9.33, 2.32, 4.76], "O52": [8.28, 7.71, 2.04], "O53": [7.72, 0.86, 0.13], "O54": [3.26, 2.95, 6.56], "O55": [5.73, 0.74, 5.55], "O56": [3.17, 4.92, 2.18], "O57": [9.19, 3.77, 10.67], "O58": [1.89, 7.54, 8.53], "O59": [3.61, 2.39, 2.49], "O60": [2.57, 3.73, 10.94], "O61": [8.31, -0.14, 4.65], "O62": [9.6, 10.22, 8.66], "O63": [3.36, 8.66, 0.29], "O64": [2.17, 3.65, 4.31], "O65": [8.97, 2.17, 2.0], "O66": [6.62, 1.28, 2.65], "O67": [8.96, 6.23, 9.4], "O68": [0.69, 4.64, 0.92], "O69": [8.75, 5.17, 3.04], "O70": [10.76, 0.79, 3.36], "O71": [9.62, 6.13, 0.47], "O72": [10.89, 8.16, 10.39], "O73": [1.35, 1.44, 1.63], "O74": [0.79, 2.49, 5.97], "O75": [1.96, 9.22, 5.37], "O76": [1.73, 5.15, 6.59], "O77": [4.94, 7.91, 8.85], "O78": [6.12, 5.7, 8.39], "O79": [7.99, 1.48, 6.75], "O80": [5.44, 9.36, 6.83], "O81": [8.77, 7.02, 5.28], "O82": [7.54, 7.78, 7.85], "O83": [10.33, 10.18, 1.06], "O84": [6.92, 9.84, 1.54], "O85": [10.72, 8.76, 4.64], "O86": [3.07, 1.92, 9.27], "O87": [7.95, 4.03, 8.35], "O88": [1.12, 0.15, 8.35], "O89": [0.06, 7.61, 2.02], "O90": [4.17, 0.23, 1.01], "Si91": [2.61, 0.43, 8.86], "Si92": [5.66, 4.38, 5.75], "Si93": [6.31, 4.06, 8.46], "Si94": [2.3, 2.42, 5.38], "Si95": [6.02, 4.16, 11.29], "Si96": [10.72, 0.36, 7.96], "Si97": [0.38, 0.22, 2.14], "Si98": [9.03, 0.92, 5.64], "Si99": [1.39, 4.95, 10.96], "Si100": [10.34, 7.39, 5.42], "Si101": [8.78, 5.3, 10.76], "Si102": [3.14, 4.48, 7.02], "Si103": [9.96, 2.28, 3.25], "Si104": [7.15, 10.2, -0.09], "Si105": [4.07, 10.05, -0.21], "Si106": [6.72, 8.21, 1.81], "Si107": [4.5, 8.25, 3.76], "Si108": [3.61, 3.38, 9.73], "Si109": [6.37, 1.56, 6.84], "Pt110": [7.47, 1.9, 1.4]}}, "gap_in_hse06_ev": 4.3, "gap_in_r2scan_ev": 3.34, "levels": [{"charges": "+1/0", "above_valence_edge_in_hse06_ev": 0.96, "below_conduction_edge_in_hse06_ev": 3.35, "above_valence_edge_in_r2scan_ev": 0.39, "notes_on_hse06": ["Here a carrier lies mainly on the film's atoms beyond the defect's first neighbours at charge +1, in a trap that the film has anyway or that the defect made."]}, {"charges": "0/−1", "above_valence_edge_in_hse06_ev": 1.34, "below_conduction_edge_in_hse06_ev": 2.96, "above_valence_edge_in_r2scan_ev": 0.93}, {"charges": "−1/−2", "above_valence_edge_in_hse06_ev": 2.29, "below_conduction_edge_in_hse06_ev": 2.02, "above_valence_edge_in_r2scan_ev": 1.7}, {"charges": "−2/−3", "above_valence_edge_in_hse06_ev": 2.73, "below_conduction_edge_in_hse06_ev": 1.57, "above_valence_edge_in_r2scan_ev": 1.99}], "vertical_levels": [{"from_charge": "0", "to_charge": "−1", "above_valence_edge_in_hse06_ev": 2.58, "below_conduction_edge_in_hse06_ev": 1.72}, {"from_charge": "−1", "to_charge": "0", "above_valence_edge_in_hse06_ev": 0.27, "below_conduction_edge_in_hse06_ev": 4.04}, {"from_charge": "−1", "to_charge": "−2", "above_valence_edge_in_hse06_ev": 3.64, "below_conduction_edge_in_hse06_ev": 0.66}, {"from_charge": "−2", "to_charge": "−1", "above_valence_edge_in_hse06_ev": 1.28, "below_conduction_edge_in_hse06_ev": 3.02}, {"from_charge": "−2", "to_charge": "−3", "above_valence_edge_in_hse06_ev": 4.88, "below_conduction_edge_in_hse06_ev": -0.58, "notes_on_hse06": ["Here it lies within the conduction band."]}, {"from_charge": "−3", "to_charge": "−2", "above_valence_edge_in_hse06_ev": 1.11, "below_conduction_edge_in_hse06_ev": 3.19}], "u_by_charge_in_hse06_ev": {"−1": 0.94, "−2": 0.45}, "states_in_hse06": [{"charge": "+1", "unpaired_electrons": 1, "carriers": "some trapped elsewhere in the film", "lowest_of_the_charges_tried_at_fermi_levels": "below 0.96 eV", "formation_energy_in_r2scan_ev": 8.56, "correction_included_in_hse06_ev": 0.36, "bonds_of_the_added_Pt": "N at 1.76, O at 1.86, O at 1.89 Å", "atoms_with_most_spin": [{"atom": "N26", "spin": 0.82, "from_the_added_atom_angstrom": 5.8, "bonds": "Si at 1.76, Hf at 2.23, Hf at 2.33 Å"}], "other_minima": [{"uncorrected_energy_over_this_in_hse06_ev": 0.23, "unpaired_electrons": 1}, {"uncorrected_energy_over_this_in_hse06_ev": 0.53, "unpaired_electrons": 3}, {"uncorrected_energy_over_this_in_hse06_ev": 0.76, "unpaired_electrons": 3}, {"uncorrected_energy_over_this_in_hse06_ev": 0.97, "unpaired_electrons": 3}], "unpaired_electrons_tried_in_either_method": [1, 3, 5], "starts": {"HSE06": 7, "r²SCAN": 31}, "largest_force_ev_per_angstrom": 0.02, "relaxed_positions_of_atoms_that_moved_over_0.15_angstrom": {"Hf2": [6.17, 11.11, 3.81], "Hf3": [3.38, 0.72, 2.7], "Hf6": [5.42, 7.31, 6.92], "Hf7": [4.95, 3.65, 2.59], "Hf8": [0.57, 6.38, 7.63], "Hf9": [10.52, 5.23, 1.99], "Hf10": [8.38, 6.08, 7.22], "Hf12": [2.0, 3.39, 1.66], "Hf13": [9.35, 8.51, 9.01], "Hf15": [7.54, 6.15, 3.85], "Hf17": [9.99, 3.67, 8.68], "Hf19": [6.45, 7.37, 9.97], "Hf20": [-0.13, 4.61, 5.2], "N23": [10.45, 0.46, 6.22], "N24": [4.47, 9.93, 3.75], "N28": [0.3, 3.84, 3.08], "N29": [8.11, 8.63, 10.88], "N30": [9.99, 4.79, 6.89], "N31": [0.39, 5.09, 9.29], "N32": [5.63, 9.6, 10.61], "N34": [0.29, 6.7, 5.17], "N35": [2.66, 0.73, 5.03], "N36": [6.05, 7.69, 3.39], "N37": [6.58, 3.03, 1.0], "N38": [10.15, 7.59, 7.31], "O41": [4.18, 7.85, 5.37], "O42": [5.08, 3.87, 4.55], "O43": [4.95, 4.99, 0.73], "O44": [6.66, 4.82, 2.76], "O45": [6.24, 0.85, 8.31], "O47": [10.71, 1.91, 8.56], "O48": [4.28, 5.42, 6.52], "O49": [3.19, 4.37, 8.57], "O51": [9.54, 2.58, 4.63], "O52": [8.26, 7.59, 2.12], "O53": [7.92, 0.56, -0.25], "O54": [3.28, 3.01, 6.32], "O55": [5.75, 0.86, 5.7], "O59": [3.75, 2.45, 1.37], "O61": [8.27, 0.31, 4.44], "O62": [9.64, 10.35, 8.61], "O63": [3.37, 8.52, 0.22], "O64": [2.85, 2.72, 3.56], "O65": [9.41, 2.81, 1.87], "O66": [5.36, 1.61, 3.09], "O67": [8.81, 6.33, 9.41], "O68": [0.59, 4.56, 0.58], "O69": [9.4, 5.22, 3.63], "O70": [10.84, 0.86, 3.23], "O73": [1.45, 1.29, 1.49], "O74": [0.9, 2.82, 5.41], "O79": [8.06, 1.76, 6.64], "O81": [8.68, 7.15, 5.36], "O82": [7.43, 7.96, 8.12], "O85": [10.57, 8.9, 4.61], "O89": [0.02, 7.34, 2.16], "O90": [4.26, -0.06, 1.12], "Si92": [5.58, 4.49, 5.89], "Si94": [2.41, 2.38, 5.1], "Si98": [9.09, 1.19, 5.52], "Si99": [1.32, 5.01, 10.7], "Si100": [10.23, 7.63, 5.55], "Si103": [10.33, 2.44, 3.2], "Si104": [7.15, 9.97, -0.04], "Si109": [6.45, 1.67, 6.93], "Pt110": [8.01, 2.02, 0.88]}}, {"charge": "0", "unpaired_electrons": 0, "carriers": "on or beside the defect", "lowest_of_the_charges_tried_at_fermi_levels": "above 0.96 eV and below 1.34 eV", "formation_energy_in_r2scan_ev": 8.95, "bonds_of_the_added_Pt": "N at 1.76, O at 1.85, O at 1.89 Å", "other_minima": [{"uncorrected_energy_over_this_in_hse06_ev": 0.41, "unpaired_electrons": 2}], "unpaired_electrons_tried_in_either_method": [0, 2, 4], "starts": {"HSE06": 3, "r²SCAN": 28}, "largest_force_ev_per_angstrom": 0.02, "relaxed_positions_of_atoms_that_moved_over_0.15_angstrom": {"Hf2": [6.2, 11.06, 3.76], "Hf3": [3.39, 0.72, 2.73], "Hf7": [4.99, 3.64, 2.58], "Hf8": [0.6, 6.37, 7.63], "Hf9": [10.54, 5.22, 1.99], "Hf10": [8.4, 6.06, 7.22], "Hf12": [2.04, 3.4, 1.68], "Hf13": [9.31, 8.46, 9.0], "Hf15": [7.56, 6.16, 3.84], "Hf17": [10.02, 3.66, 8.67], "Hf20": [-0.1, 4.61, 5.2], "N23": [10.46, 0.44, 6.22], "N24": [4.49, 9.92, 3.75], "N28": [0.34, 3.84, 3.09], "N29": [8.07, 8.61, 10.88], "N30": [10.03, 4.77, 6.89], "N31": [0.45, 5.06, 9.29], "N34": [0.33, 6.69, 5.16], "N35": [2.69, 0.72, 5.04], "N36": [6.07, 7.68, 3.39], "N37": [6.62, 2.99, 0.99], "N38": [10.18, 7.58, 7.3], "O42": [5.09, 3.88, 4.54], "O43": [4.95, 4.88, 0.71], "O44": [6.7, 4.8, 2.77], "O45": [6.24, 0.86, 8.29], "O47": [10.67, 1.88, 8.57], "O48": [4.31, 5.42, 6.52], "O49": [3.22, 4.36, 8.57], "O51": [9.57, 2.57, 4.63], "O52": [8.25, 7.58, 2.11], "O53": [7.99, 0.53, -0.24], "O54": [3.3, 3.01, 6.32], "O55": [5.77, 0.83, 5.67], "O57": [9.31, 3.8, 10.57], "O59": [3.77, 2.42, 1.39], "O61": [8.29, 0.3, 4.42], "O64": [2.86, 2.71, 3.57], "O65": [9.46, 2.8, 1.87], "O66": [5.39, 1.59, 3.09], "O68": [0.64, 4.58, 0.58], "O69": [9.43, 5.21, 3.62], "O70": [10.86, 0.86, 3.24], "O73": [1.46, 1.29, 1.49], "O74": [0.92, 2.81, 5.42], "O79": [8.07, 1.75, 6.62], "O82": [7.46, 7.88, 8.07], "O85": [10.59, 8.89, 4.61], "O89": [0.03, 7.34, 2.16], "O90": [4.25, -0.07, 1.15], "Si92": [5.6, 4.5, 5.88], "Si94": [2.43, 2.37, 5.12], "Si97": [0.51, 0.14, 2.12], "Si98": [9.11, 1.18, 5.51], "Si99": [1.38, 5.0, 10.69], "Si100": [10.26, 7.61, 5.55], "Si103": [10.37, 2.43, 3.2], "Si104": [7.14, 9.97, -0.02], "Si106": [6.67, 8.05, 1.86], "Pt110": [8.07, 1.99, 0.89]}}, {"charge": "−1", "unpaired_electrons": 1, "carriers": "on or beside the defect", "lowest_of_the_charges_tried_at_fermi_levels": "above 1.34 eV and below 2.29 eV", "formation_energy_in_r2scan_ev": 9.88, "correction_included_in_hse06_ev": -0.11, "bonds_of_the_added_Pt": "N at 1.85, O at 1.90, O at 1.97 Å", "atoms_with_most_spin": [{"atom": "N37", "spin": 0.49, "from_the_added_atom_angstrom": 1.8, "bonds": "Si at 1.71, Pt at 1.85, Hf at 2.30 Å"}, {"atom": "Pt110", "spin": 0.34}], "other_minima": [{"uncorrected_energy_over_this_in_hse06_ev": 0.65, "unpaired_electrons": 3}], "unpaired_electrons_tried_in_either_method": [1, 3], "starts": {"HSE06": 3, "r²SCAN": 30}, "largest_force_ev_per_angstrom": 0.021, "relaxed_positions_of_atoms_that_moved_over_0.15_angstrom": {"Hf1": [9.81, 8.19, 0.82], "Hf2": [6.22, 11.03, 3.71], "Hf3": [3.4, 0.74, 2.73], "Hf7": [5.11, 3.63, 2.54], "Hf8": [0.6, 6.38, 7.65], "Hf9": [10.45, 5.14, 1.99], "Hf10": [8.4, 6.07, 7.24], "Hf12": [2.07, 3.43, 1.73], "Hf13": [9.3, 8.47, 9.03], "Hf15": [7.58, 6.24, 3.87], "Hf17": [10.03, 3.68, 8.68], "Hf20": [-0.09, 4.65, 5.21], "N23": [10.46, 0.44, 6.22], "N24": [4.46, 9.94, 3.74], "N28": [0.36, 3.88, 3.13], "N29": [8.06, 8.59, 10.9], "N30": [10.04, 4.8, 6.9], "N31": [0.47, 5.06, 9.3], "N32": [5.59, 9.66, 10.61], "N34": [0.35, 6.73, 5.22], "N35": [2.68, 0.73, 5.08], "N36": [6.08, 7.76, 3.42], "N37": [6.69, 3.01, 0.98], "N38": [10.2, 7.61, 7.34], "O42": [5.14, 3.85, 4.52], "O43": [4.97, 4.87, 0.67], "O44": [6.71, 4.91, 2.82], "O45": [6.22, 0.85, 8.27], "O47": [10.66, 1.89, 8.56], "O48": [4.32, 5.42, 6.49], "O49": [3.24, 4.37, 8.57], "O51": [9.57, 2.58, 4.65], "O53": [7.91, 0.51, -0.34], "O54": [3.31, 3.02, 6.32], "O57": [9.34, 3.82, 10.57], "O59": [3.77, 2.43, 1.42], "O61": [8.29, 0.3, 4.43], "O64": [2.82, 2.69, 3.6], "O65": [9.39, 3.06, 1.98], "O66": [5.42, 1.58, 3.08], "O68": [0.66, 4.59, 0.61], "O69": [9.47, 5.28, 3.71], "O70": [10.81, 0.92, 3.19], "O73": [1.46, 1.31, 1.48], "O74": [0.91, 2.83, 5.48], "O79": [8.07, 1.73, 6.62], "O81": [8.71, 7.2, 5.41], "O82": [7.46, 7.89, 8.1], "O85": [10.59, 8.9, 4.62], "O89": [-0.01, 7.31, 2.17], "O90": [4.23, -0.06, 1.14], "Si92": [5.62, 4.49, 5.86], "Si94": [2.41, 2.38, 5.14], "Si98": [9.11, 1.18, 5.5], "Si99": [1.39, 4.99, 10.71], "Si100": [10.27, 7.65, 5.6], "Si103": [10.34, 2.5, 3.2], "Si104": [7.13, 9.99, -0.04], "Si106": [6.66, 8.08, 1.87], "Pt110": [8.19, 1.95, 0.86]}}, {"charge": "−2", "unpaired_electrons": 0, "carriers": "on or beside the defect", "lowest_of_the_charges_tried_at_fermi_levels": "above 2.29 eV and below 2.73 eV", "formation_energy_in_r2scan_ev": 11.58, "correction_included_in_hse06_ev": 0.13, "bonds_of_the_added_Pt": "N at 1.87, O at 2.01, O at 2.03 Å", "other_minima": [{"uncorrected_energy_over_this_in_hse06_ev": 0.23, "unpaired_electrons": 2}], "unpaired_electrons_tried_in_either_method": [0, 2], "starts": {"HSE06": 3, "r²SCAN": 30}, "largest_force_ev_per_angstrom": 0.042, "relaxed_positions_of_atoms_that_moved_over_0.15_angstrom": {"Hf2": [6.19, 11.0, 3.71], "Hf3": [3.33, 0.69, 2.82], "Hf7": [4.86, 3.59, 2.63], "Hf11": [3.73, 10.03, 5.75], "Hf12": [1.89, 3.34, 1.76], "Hf15": [7.31, 6.21, 3.77], "Hf19": [6.07, 7.47, 10.58], "Hf20": [-0.07, 4.36, 5.28], "N23": [10.43, 0.4, 6.25], "N26": [5.69, 7.72, 1.0], "N28": [0.12, 3.78, 3.16], "N29": [7.97, 8.66, 10.85], "N35": [2.66, 0.69, 5.1], "N36": [6.26, 8.13, 3.66], "N37": [6.14, 3.5, 0.98], "N39": [1.95, 6.49, 11.32], "O43": [4.85, 5.78, -0.36], "O44": [5.8, 5.45, 2.78], "O45": [6.24, 0.84, 8.32], "O49": [3.14, 4.49, 8.53], "O51": [9.53, 2.53, 4.67], "O53": [8.12, 0.68, -0.09], "O54": [3.3, 3.04, 6.36], "O56": [3.24, 4.84, 2.01], "O59": [3.59, 2.35, 1.48], "O61": [8.25, 0.26, 4.47], "O63": [3.49, 8.43, -0.02], "O64": [2.78, 2.82, 3.7], "O65": [9.37, 1.99, 1.84], "O66": [5.27, 1.49, 3.09], "O68": [0.56, 4.57, 0.74], "O70": [10.92, 0.79, 3.46], "O74": [0.94, 2.7, 5.62], "O75": [1.92, 9.09, 5.45], "O79": [8.06, 1.7, 6.66], "O83": [10.38, 10.08, 1.17], "O84": [6.93, 10.01, 1.69], "O90": [3.97, -0.24, 1.24], "Si94": [2.43, 2.32, 5.21], "Si95": [5.84, 4.47, 11.18], "Si98": [9.08, 1.13, 5.54], "Si99": [1.28, 5.03, 10.87], "Si103": [10.19, 2.29, 3.14], "Si106": [6.77, 8.39, 2.06], "Pt110": [7.58, 2.31, 0.99]}}, {"charge": "−3", "unpaired_electrons": 1, "carriers": "on or beside the defect", "lowest_of_the_charges_tried_at_fermi_levels": "above 2.73 eV", "formation_energy_in_r2scan_ev": 13.57, "correction_included_in_hse06_ev": 0.51, "bonds_of_the_added_Pt": "N at 1.93, O at 1.97, Hf at 2.73 Å", "atoms_with_most_spin": [{"atom": "Pt110", "spin": 0.64}, {"atom": "N37", "spin": 0.23, "from_the_added_atom_angstrom": 1.9, "bonds": "Si at 1.66, Pt at 1.93, Hf at 2.07 Å"}], "other_minima": [{"uncorrected_energy_over_this_in_hse06_ev": 0.18, "unpaired_electrons": 1}], "unpaired_electrons_tried_in_either_method": [1, 3], "starts": {"HSE06": 2, "r²SCAN": 23}, "largest_force_ev_per_angstrom": 0.034, "relaxed_positions_of_atoms_that_moved_over_0.15_angstrom": {"Hf2": [7.08, 11.71, 2.58], "Hf3": [3.48, 0.36, 2.82], "Hf7": [4.93, 3.59, 2.64], "Hf11": [4.0, 10.23, 5.62], "Hf15": [7.33, 6.22, 3.78], "Hf19": [6.05, 7.3, 10.44], "N22": [1.34, 10.24, 2.85], "N26": [5.68, 7.67, 0.89], "N27": [3.23, 7.48, 3.04], "N29": [7.96, 8.44, 10.72], "N32": [5.53, 9.63, 10.62], "N36": [6.23, 8.0, 3.55], "N37": [6.05, 3.35, 0.91], "O42": [5.13, 3.63, 4.61], "O43": [4.86, 5.72, -0.39], "O44": [5.9, 5.36, 2.78], "O45": [6.04, 0.87, 8.45], "O48": [4.35, 5.4, 6.47], "O51": [9.52, 2.48, 4.95], "O53": [8.08, 0.41, -0.64], "O55": [5.45, 0.88, 5.86], "O56": [3.32, 4.78, 1.92], "O59": [3.34, 2.31, 2.36], "O61": [8.19, 0.31, 4.38], "O65": [8.74, 2.12, 2.43], "O66": [5.61, 1.6, 3.05], "O67": [9.11, 6.1, 9.34], "O73": [0.96, 1.62, 1.42], "O74": [0.87, 2.4, 5.87], "O80": [5.6, 9.39, 6.91], "O81": [8.81, 6.88, 5.22], "O82": [7.62, 7.73, 7.71], "O84": [7.05, 9.92, 1.44], "Si95": [5.82, 4.39, 11.18], "Si104": [7.19, 9.97, -0.29], "Si106": [6.74, 8.31, 1.99], "Si109": [6.29, 1.57, 7.0], "Pt110": [7.07, 1.9, 0.16]}}]}